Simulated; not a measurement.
{"formula": "NaLi2RuH5", "space_group": "Immm", "property": "band gap", "method": {"name": "HSE06, without phonons or spin–orbit coupling, but for the values that name the coupling", "program": "dft", "known_error": "In our tests on 13 compounds of Ru, Rh or Os without moments, to which it gave under 2.3 eV, HSE06's gap was always wider than the measured one, by 0.35 eV on average."}, "notes": ["HSE06's band edges were sought on its k-mesh, at points where the ground state's bands lie at or near their edges, and where its own levels pointed to a narrower gap. So a place that symmetry doesn't fix is usually taken from those bands, and is only rough.", "Coordinates of k are in the reciprocal axes of the conventional cell."], "values": {"band_gap_eV": 2.31, "gap_type": "indirect", "valence_top_at": "zone-boundary point k = (0, 0, 1)", "conduction_bottom_at": "near k = (0.51, 0, 0)", "least_direct_gap_eV": 2.92, "least_direct_gap_at": "zone-boundary point k = (0.5, 0.5, 0.5)", "band_gap_with_spin_orbit_eV": 2.3}, "structure": {"cell": {"a": 3.425, "b": 5.103, "c": 9.325}, "sites": [["Na", "2a", 0, 0, 0], ["Li", "4j", 0.5, 0, 0.286], ["Ru", "2c", 0.5, 0.5, 0], ["H", "2d", 0.5, 0, 0.5], ["H", "8l", 0, 0.2318, 0.3669]], "relaxed_in": "r²SCAN", "starting_structure": "a calculated one from the Alexandria database"}, "ground_state": {"method": "r²SCAN", "program": "dft", "energy_above_hull_meV_per_atom": 32, "band_gap_eV": 0.98, "magnetic_order": "none"}, "notes_on_the_results": {"notes": ["The gap with spin–orbit coupling is HSE06's, less the 0.01 eV that the coupling takes from the gap in r²SCAN on this structure."]}, "run_times": {"this_property": ["HSE06 single point with band energies (9 atoms, 243 k-points, bands at 6 k-points): 18 s on 16 vCPUs (Intel Xeon).", "r²SCAN+SOC single point with band energies (9 atoms, 192 k-points, with a search for the band edges over many further k-points): 12 s on 16 vCPUs (Intel Xeon).", "Together these used 8.0 vCPU-minutes.", "Of these, the runs added for a study of the band edges with spin–orbit coupling (methods run: r²SCAN+SOC) used 3.2 vCPU-minutes.", "A calculation may also rest on runs that weren't added for it."]}}